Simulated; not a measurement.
{"formula": "Ca6MnO8", "space_group": "Fm-3m", "property": "band gap", "method": {"name": "HSE06, without phonons or spin–orbit coupling", "program": "dft", "known_error": "In our tests on 44 magnetic insulators of 3d metals, HSE06 missed the measured gap, mostly an edge of absorption, by 0.7 eV on average, and was usually too wide."}, "notes": ["Whether the gap is direct is judged in the zone of the magnetic cell, which is twice as large as the crystal's primitive cell and folds its bands.", "Excitations within a partly filled d shell can absorb light far below this gap.", "The remaining notes are on the crystal's structure and ground state.", "r²SCAN+U can choose the wrong magnetic order, or give one to a crystal that really has none."], "values": {"band_gap_eV": 3.79, "gap_type": "indirect", "least_direct_gap_eV": 3.84, "sizes_of_the_largest_moments_within_atomic_spheres_μB": {"Mn": 2.79}}, "structure": {"cell": {"a": 9.379}, "sites": [["Ca", "24d", 0, 0.25, 0.25], ["Mn", "4a", 0, 0, 0], ["O", "8c", 0.25, 0.25, 0.25], ["O", "24e", 0.2106, 0, 0]], "relaxed_in": "r²SCAN+U (U = 1.7 eV on Mn)", "starting_structure": "a calculated one, made by putting other elements into a structure from the Materials Project or the Crystallography Open Database and relaxing it with the learned potential PET-OMat"}, "ground_state": {"method": "r²SCAN+U", "program": "dft", "energy_above_hull_meV_per_atom": 19, "band_gap_eV": 2.63, "magnetic_order": "antiferromagnetic"}, "run_times": {"this_property": ["HSE06 single point (30 atoms, 32 k-points, spin-polarised): 41 s on 16 vCPUs (AMD EPYC)."]}}